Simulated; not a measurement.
{"formula": "LaIr3P2", "space_group": "C2/m", "property": "Mössbauer parameters", "of": {"nucleus": "193Ir"}, "method": {"name": "r²SCAN", "program": "dft", "known_error": "These runs use's own PAW data, which differ from the ground state's."}, "notes": ["Spin–orbit coupling is left out, which can move the gradients at and beside Ir. In our tests it moved some heavy elements' by next to nothing, and Bi's in Bi₂Se₃ by over half."], "structure": {"cell": {"a": 16.052, "b": 3.949, "c": 9.805, "beta": 107.58}, "sites": [["La", "2a", 0, 0, 0], ["La", "4i", 0.1514, 0, 0.692], ["Ir", "2d", 0, 0.5, 0.5], ["Ir", "4i", 0.0475, 0, 0.3276], ["Ir", "4i", 0.2271, 0, 0.3972], ["Ir", "4i", 0.3263, 0, 0.0526], ["Ir", "4i", 0.364, 0, 0.7878], ["P", "4i", 0.2033, 0, 0.1356], ["P", "4i", 0.3641, 0, 0.5518], ["P", "4i", 0.4645, 0, 0.2256]], "relaxed_in": "r²SCAN", "starting_structure": "a calculated one from the Alexandria database"}, "values": {"sites": {"Ir1": {"isomer_shift_mm_per_s": -0.68, "quadrupole_splitting_mm_per_s": -2.6, "Vzz_1e21_V_per_m2": -15.8, "asymmetry": 0.63, "Vzz_axis": "at 27° to its shortest bond (to P)"}, "Ir2": {"isomer_shift_mm_per_s": -0.53, "quadrupole_splitting_mm_per_s": -1.47, "Vzz_1e21_V_per_m2": -9.37, "asymmetry": 0.29, "Vzz_axis": "at 56° to its shortest bond (to P)"}, "Ir3": {"isomer_shift_mm_per_s": -0.69, "quadrupole_splitting_mm_per_s": -1.29, "Vzz_1e21_V_per_m2": -7.91, "asymmetry": 0.6, "Vzz_axis": "towards a neighbouring P"}, "Ir4": {"isomer_shift_mm_per_s": -0.88, "quadrupole_splitting_mm_per_s": 1.38, "Vzz_1e21_V_per_m2": 8.13, "asymmetry": 0.8, "Vzz_axis": "along b"}, "Ir5": {"isomer_shift_mm_per_s": -0.69, "quadrupole_splitting_mm_per_s": -2.58, "Vzz_1e21_V_per_m2": -16.7, "asymmetry": 0.07, "Vzz_axis": "at 13° to its shortest bond (to P)"}}, "mean_isomer_shift_mm_per_s": -0.69}, "ground_state": {"method": "r²SCAN", "program": "dft", "energy_above_hull_meV_per_atom": 38, "magnetic_order": "none"}, "notes_on_the_results": {"notes": ["The parameters are for atoms at rest. Velocities are for the γ ray of 73 keV. The splitting has the sign of eQVzz, for the ground level's tabulated quadrupole moment Q of +751 mb (Stone, IAEA, INDC(NDS)-0833, 2021). A site's number counts its element's sites in the structure's order.", "By Löwdin's projections in the DFT code, Ir1's d orbitals hold 8.00 electrons, and dxy + dx²−y² − (dxz + dyz)/2 − dz² is −0.02, with z along the axis of Vzz; Ir2's d orbitals hold 8.02 electrons, and dxy + dx²−y² − (dxz + dyz)/2 − dz² is −0.05, with z along the axis of Vzz; Ir5's d orbitals hold 8.03 electrons, and dxy + dx²−y² − (dxz + dyz)/2 − dz² is −0.01, with z along the axis of Vzz. These counts move charge from anions to cations, so they compare only between sites with like neighbours, and to about 0.03 electron. A positive imbalance makes Vzz more positive, but uneven p orbitals, which aren't counted, often outweigh it.", "The isomer shift is against Ir metal, from the density at the nucleus by a straight line that is fitted to the measured shifts of 7 sites. So few sites make the known error itself unsure, and five of them are complex ions, which we calculated in salts of our own choice."]}, "run_times": {"this_property": ["r²SCAN single point with electric field gradients (18 atoms, 768 k-points): 61 s on 16 vCPUs (Intel Xeon).", "r²SCAN single point with electric field gradients on a coarser k-mesh as a check (18 atoms, 375 k-points): 2.7 min on 4 vCPUs (Intel Xeon).", "r²SCAN single point (18 atoms, 375 k-points): 29 s on 16 vCPUs (AMD EPYC).", "Together these used 35 vCPU-minutes."]}}